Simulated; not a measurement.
{"formula": "RuBr2Cl2", "space_group": "Cmmm", "property": "Bader charges", "method": {"name": "r²SCAN+rVV10, with Bader's analysis of the density", "program": "our DFT code", "known_error": "In our tests on over 100 crystals, our DFT code's and VASP's mean charges of an element differed by 0.01 e in the median, and by about 0.3 e at most, in perchlorates, where our DFT code's match a calculation with all the electrons."}, "notes": ["A Bader charge is not an oxidation state: in a salt it's usually smaller, and in an alloy it also counts how the atoms share the space.", "Our own script averages the atoms' charges, and gives any maximum of the density on a bond between two like atoms of a non-metal or metalloid to those atoms.", "The remaining notes are on the crystal's structure and ground state.", "Without a U, the gap in r²SCAN+rVV10 of a compound with moments on an open d shell can be several times too narrow.", "r²SCAN+rVV10 can choose the wrong magnetic order, or give one to a crystal that really has none."], "caution": "The crystal's structure or ground state is in some doubt; see the notes after the results.", "values": {"mean_charges_e": {"Ru": 1.19, "Br": -0.2, "Cl": -0.39}, "mean_basin_volumes_Å3": {"Ru": 13.5, "Br": 28.4, "Cl": 27.4}}, "structure": {"cell": {"a": 7.891, "b": 8.569, "c": 3.702}, "sites": [["Ru", "2a", 0, 0, 0], ["Br", "4j", 0, 0.199, 0.5], ["Cl", "4g", 0.2866, 0, 0]], "relaxed_in": "r²SCAN+rVV10", "starting_structure": "a calculated one, made by putting other elements into a structure from the Materials Project or the Crystallography Open Database and relaxing it with the learned potential PET-OMat"}, "ground_state": {"method": "r²SCAN+rVV10", "program": "our DFT code", "energy_above_hull_meV_per_atom": 0, "magnetic_order": "antiferromagnetic"}, "notes_on_the_results": {"notes": ["The remaining notes are on the crystal's structure and ground state.", "The ground state leaves out spin–orbit coupling, which is strong on Ru, and can change or remove the moments, and with them the order and any gap."]}, "run_times": {"this_property": ["Our DFT code, r²SCAN+rVV10 single point with Bader charges (10 atoms, 160 k-points, spin-polarised): 16 s on 16 vCPUs (Intel Xeon)."]}}